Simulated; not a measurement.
{"material": "amorphous SiO₂/largely crystalline HfO₂ with an oxide layer of 50% Ca and 50% La", "family": "dipole layers between amorphous silica and largely crystalline hafnia", "design": {"dopant": "Ca", "codopant": "La", "share": 50}, "added_cations_1e14_per_cm2": {"Ca": 3.63, "La": 3.63}, "method": "Learned potentials made this structure. NEP89 quenched the two films, and PET-MAD relaxed them, and then, with every mass set to 25 u, melted the middle of the stack at 5000 K, held it at 3200 K for 4.5 ps, cooled it to 1400 K in 9 ps and then to 100 K, and relaxed it. r²SCAN at 500 eV (PAW, Γ point, dipole correction) then relaxed it for up to 12 steps, towards 0.12 eV/Å. Atoms tagged 0 stayed where the potentials put them, and those tagged 2 moved as one body. The undoped stacks' and crystalline oxides' values were calculated beforehand in the DFT code, with the same PAW files. A threshold shift is the vacuum step of a blank, which is the same stack with a layer of HfO₂, less this stack's.", "check_against_measurements": "This method missed its check: for six elements, differences between mean shifts were 0.32 V off, where 0.25 was allowed and predicting no change gives 0.44. That supports a large change's direction, and not its size. The other quantities are unchecked. No measured shift was compared for Ca.", "limits": "There is no silicon channel, gate metal or fixed charge, and the layer was put at the interface by hand. The potentials have no explicit long-range electrostatics. PET-MAD's energies favour large dipoles more than r²SCAN's do, so it probably exaggerates differences between layers. The slab's free faces can set its gap. The melt's height is fixed by an assumed volume for each oxide, which the added thickness mostly repeats.", "note": "This is one small glass. Its step scatters from glass to glass by 0.6 to 1.2 V, depending on the layer, so only the mean of many is a prediction. A state's shares are as the DFT code divides it among the atoms, and another division would give other shares.", "zero_of_the_shifts": "The blank only adds HfO₂ to HfO₂, which should shift nothing, yet its vacuum step lies 0.26 ± 0.05 V from that of the stack with no layer, for an unknown cause. So the zero of these shifts is unsure by about that much, and those from the blank were mostly more negative than the measured ones.", "threshold_shift_of_all_cells_V": {"mean": -0.722, "standard_error": 0.076, "cells": 127, "mean_from_the_stack_with_no_layer": -0.454}, "r2SCAN": {"vacuum_step_hafnia_less_silica_eV": 0.05, "slab_gap_eV": 3.851, "highest_filled_state_shares": {"Si": 0.0, "O": 0.95, "Hf": 0.05, "Ca": 0.0, "La": 0.0}, "lowest_empty_state_shares": {"Si": 0.25, "O": 0.62, "Hf": 0.02, "Ca": 0.01, "La": 0.1}, "threshold_shift_V": -1.291, "largest_force_left_eV_per_angstrom": 0.06, "dopants": {"Ca": {"effective_coordination_number": 5.33, "oxygen_bond_angstrom": 2.379, "share_of_its_oxygens_on_Si": 0.62, "share_of_its_oxygens_on_Hf": 0.62}, "La": {"effective_coordination_number": 4.71, "oxygen_bond_angstrom": 2.404, "share_of_its_oxygens_on_Si": 0.67, "share_of_its_oxygens_on_Hf": 0.44}}, "Si_O_Si_bridges": 39, "oxygens_on_one_Si": 18, "O_O_bonds": 0}, "structure_from_the_learned_potentials": {"cell_angstrom": [10.5, 10.5, 29.0], "elements": "Si Si O O O O Si Si O Si Si Si O O Si O O O O O Si Si Si O Si Si O O Si Si O Si O O O O O Si Si O O O O O O O O O O O Si O Si O O O Si O O O Si O O O O O O O O Si Si O O O O O Hf Hf Hf O O O Hf O O O O O Hf O Hf O Hf O O O O Hf O O Hf O Hf Hf Hf O O Hf Hf O Hf O O O O O Hf O O O O O Hf Hf Hf O Hf O Hf O O O O O O Hf O O O O O Hf O Hf O O Ca Ca O La O O O O Ca O O La La O La Ca", "tags": "111011101000100000101010100111110001000011100110010010100101111001100101112111111212122221212121122212221112112222121112212121122211112222221121111111111111111111", "positions_angstrom": [[1.558, 10.328, 12.361], [8.149, 1.123, 9.261], [2.21, 5.761, 9.609], [2.651, 1.291, 7.23], [3.491, 7.642, 13.32], [5.624, 9.019, 13.676], [4.73, 8.253, 12.533], [8.625, 1.405, 6.12], [8.272, 7.331, 12.517], [2.862, 2.906, 7.16], [1.826, 6.92, 8.513], [10.411, 3.842, 6.07], [4.041, 3.542, 16.02], [6.499, 3.457, 7.393], [7.624, 4.631, 7.438], [4.256, 3.054, 6.239], [7.015, 5.874, 6.614], [8.949, 10.359, 5.698], [7.381, 5.159, 11.411], [7.37, 8.236, 5.572], [9.443, 1.511, 11.945], [3.783, 0.12, 7.267], [2.372, 4.199, 9.908], [3.461, 9.398, 6.236], [7.185, 6.868, 11.487], [7.291, 8.768, 8.778], [8.755, 1.414, 7.763], [1.606, 1.875, 15.713], [10.37, 8.546, 16.348], [7.142, 4.076, 10.173], [9.204, 9.814, 19.375], [4.242, 5.147, 15.906], [2.096, 7.242, 5.367], [6.136, 8.044, 7.888], [7.091, 1.838, 5.634], [2.238, 0.067, 10.891], [9.135, 4.276, 6.983], [0.604, 6.722, 5.854], [6.324, 7.329, 6.424], [3.176, 3.6, 8.618], [1.347, 4.189, 13.162], [0.369, 0.95, 12.493], [7.621, 2.512, 9.964], [7.843, 4.937, 9.001], [9.776, 2.42, 5.488], [7.562, 7.811, 10.094], [1.251, 8.122, 9.378], [1.421, 3.504, 6.653], [3.222, 7.095, 7.69], [9.561, 3.171, 12.031], [3.409, 7.758, 6.212], [8.639, 8.682, 7.819], [4.643, 2.856, 11.137], [4.869, 7.239, 5.703], [4.511, 9.354, 11.297], [10.0, 7.893, 5.589], [8.78, 8.806, 6.17], [0.955, 8.85, 12.538], [7.026, 10.352, 9.026], [5.56, 3.825, 10.221], [0.353, 4.232, 11.888], [4.65, 5.94, 17.305], [0.921, 3.687, 10.415], [5.224, 0.85, 7.043], [3.758, 9.966, 8.728], [0.02, 5.816, 11.786], [3.27, 3.706, 11.185], [0.204, 5.249, 5.234], [0.657, 6.54, 7.471], [3.744, 10.403, 10.311], [5.748, 2.313, 6.521], [9.232, 0.733, 10.444], [5.3, 5.542, 14.77], [8.403, 7.421, 18.829], [7.962, 2.509, 23.761], [8.99, 9.384, 16.644], [7.532, 9.3, 18.226], [5.2, 4.035, 19.546], [2.596, 5.919, 18.046], [10.36, 7.056, 15.624], [2.972, 7.436, 19.098], [2.712, 6.014, 23.755], [10.342, 4.201, 19.504], [10.403, 2.512, 23.704], [6.944, 2.419, 15.242], [7.964, 6.008, 23.756], [2.705, 9.513, 23.758], [10.357, 7.764, 21.747], [9.108, 7.761, 23.334], [9.526, 3.786, 15.352], [6.521, 9.509, 22.234], [3.754, 10.272, 19.563], [9.109, 0.758, 23.336], [9.716, 2.178, 18.317], [7.634, 4.255, 21.944], [1.367, 0.473, 18.005], [0.622, 6.041, 19.957], [3.855, 0.76, 23.334], [5.107, 0.759, 21.749], [7.636, 0.756, 21.948], [5.614, 2.241, 16.764], [5.108, 7.758, 21.747], [3.855, 7.762, 23.331], [3.858, 4.261, 23.336], [10.142, 7.92, 19.664], [6.559, 9.6, 20.01], [4.465, 1.003, 15.512], [1.272, 6.014, 22.228], [9.731, 5.291, 16.534], [6.272, 5.715, 19.877], [6.522, 6.008, 22.233], [7.635, 7.76, 21.946], [5.107, 4.259, 21.751], [10.359, 0.76, 21.748], [1.083, 9.431, 20.123], [10.404, 6.013, 23.701], [6.949, 6.067, 17.992], [8.25, 1.11, 12.931], [4.444, 2.175, 18.48], [2.385, 7.764, 21.94], [2.386, 0.763, 21.942], [3.285, 9.156, 16.659], [6.52, 2.506, 22.234], [0.076, 0.789, 19.533], [1.269, 9.513, 22.229], [7.832, 5.769, 16.101], [5.424, 0.718, 19.64], [10.399, 9.513, 23.703], [1.272, 2.512, 22.231], [2.71, 2.513, 23.76], [1.048, 2.584, 20.074], [0.894, 4.599, 17.744], [8.861, 4.929, 18.379], [0.74, 9.633, 15.505], [5.146, 9.509, 23.701], [9.108, 4.257, 23.331], [5.152, 2.509, 23.708], [5.154, 6.013, 23.707], [7.957, 9.509, 23.766], [2.386, 4.262, 21.944], [3.262, 4.453, 19.119], [2.555, 0.128, 15.495], [10.358, 4.258, 21.746], [2.528, 9.261, 18.547], [2.73, 5.825, 15.826], [5.622, 7.075, 11.802], [1.555, 6.63, 13.718], [2.901, 2.882, 13.946], [4.504, 1.361, 10.485], [9.805, 1.518, 16.084], [6.336, 2.492, 20.195], [6.256, 3.986, 17.765], [6.525, 0.601, 17.757], [0.599, 8.102, 17.804], [4.921, 7.903, 15.59], [6.382, 7.94, 17.346], [5.096, 2.7, 12.685], [10.13, 7.894, 10.928], [6.093, 0.762, 13.623], [2.667, 0.294, 13.486], [7.371, 4.486, 14.204], [2.334, 2.625, 17.893]]}, "structure_after_r2SCAN": {"cell_angstrom": [10.5, 10.5, 29.0], "elements": "Si Si O O O O Si Si O Si Si Si O O Si O O O O O Si Si Si O Si Si O O Si Si O Si O O O O O Si Si O O O O O O O O O O O Si O Si O O O Si O O O Si O O O O O O O O Si Si O O O O O Hf Hf Hf O O O Hf O O O O O Hf O Hf O Hf O O O O Hf O O Hf O Hf Hf Hf O O Hf Hf O Hf O O O O O Hf O O O O O Hf Hf Hf O Hf O Hf O O O O O O Hf O O O O O Hf O Hf O O Ca Ca O La O O O O Ca O O La La O La Ca", "tags": "111011101000100000101010100111110001000011100110010010100101111001100101112111111212122221212121122212221112112222121112212121122211112222221121111111111111111111", "positions_angstrom": [[1.533, 10.398, 12.208], [8.124, 1.126, 9.244], [2.213, 5.761, 9.606], [2.651, 1.291, 7.23], [3.413, 7.646, 13.088], [5.637, 8.918, 13.498], [4.688, 8.231, 12.363], [8.625, 1.405, 6.12], [8.179, 7.302, 12.482], [2.862, 2.906, 7.16], [1.826, 6.92, 8.513], [10.411, 3.842, 6.07], [3.986, 3.474, 15.693], [6.499, 3.457, 7.393], [7.624, 4.631, 7.438], [4.256, 3.054, 6.239], [7.015, 5.874, 6.614], [8.949, 10.359, 5.698], [7.288, 5.131, 11.372], [7.37, 8.236, 5.572], [9.442, 1.518, 11.879], [3.783, 0.12, 7.267], [2.348, 4.194, 9.887], [3.461, 9.398, 6.236], [7.124, 6.846, 11.428], [7.291, 8.768, 8.778], [8.755, 1.414, 7.763], [1.502, 1.859, 15.363], [10.358, 8.472, 15.95], [7.085, 4.068, 10.122], [9.228, 9.715, 18.953], [4.171, 5.08, 15.596], [2.096, 7.242, 5.367], [6.136, 8.044, 7.888], [7.091, 1.838, 5.634], [2.202, 0.152, 10.741], [9.135, 4.276, 6.983], [0.604, 6.722, 5.854], [6.324, 7.329, 6.424], [3.176, 3.6, 8.618], [1.222, 4.25, 12.975], [0.428, 1.104, 12.387], [7.53, 2.487, 9.936], [7.843, 4.937, 9.001], [9.776, 2.42, 5.488], [7.561, 7.803, 10.059], [1.254, 8.137, 9.348], [1.421, 3.504, 6.653], [3.222, 7.095, 7.69], [9.44, 3.176, 11.858], [3.409, 7.758, 6.212], [8.639, 8.682, 7.819], [4.658, 2.911, 11.03], [4.869, 7.239, 5.703], [4.521, 9.444, 11.234], [10.0, 7.893, 5.589], [8.78, 8.806, 6.17], [0.856, 8.958, 12.339], [7.026, 10.352, 9.026], [5.494, 3.887, 10.046], [0.226, 4.242, 11.713], [4.593, 5.868, 16.985], [0.883, 3.651, 10.294], [5.224, 0.85, 7.043], [3.758, 9.966, 8.728], [-0.146, 5.795, 11.523], [3.24, 3.688, 11.172], [0.204, 5.249, 5.234], [0.657, 6.54, 7.471], [3.726, 10.468, 10.264], [5.748, 2.313, 6.521], [9.22, 0.733, 10.398], [5.207, 5.488, 14.445], [8.42, 7.328, 18.402], [7.974, 2.408, 23.324], [8.981, 9.308, 16.237], [7.532, 9.22, 17.828], [5.17, 3.953, 19.155], [2.501, 5.833, 17.742], [10.331, 6.99, 15.224], [2.987, 7.33, 18.772], [2.724, 5.913, 23.317], [10.301, 4.079, 19.076], [10.416, 2.411, 23.266], [6.947, 2.266, 14.958], [7.976, 5.907, 23.318], [2.718, 9.412, 23.321], [10.37, 7.664, 21.31], [9.121, 7.66, 22.896], [9.432, 3.733, 14.96], [6.534, 9.408, 21.796], [3.781, 10.185, 19.181], [9.122, 0.657, 22.898], [9.716, 2.049, 17.871], [7.647, 4.155, 21.507], [1.465, 0.361, 17.553], [0.658, 5.93, 19.48], [3.868, 0.66, 22.896], [5.12, 0.658, 21.312], [7.649, 0.656, 21.51], [5.581, 2.163, 16.44], [5.12, 7.658, 21.309], [3.868, 7.661, 22.893], [3.87, 4.16, 22.898], [10.144, 7.829, 19.241], [6.584, 9.51, 19.6], [4.425, 0.941, 15.216], [1.284, 5.913, 21.79], [9.693, 5.223, 16.138], [6.28, 5.619, 19.496], [6.534, 5.907, 21.795], [7.648, 7.66, 21.508], [5.12, 4.159, 21.313], [10.371, 0.66, 21.31], [1.093, 9.337, 19.693], [10.417, 5.912, 23.263], [6.932, 5.993, 17.62], [8.354, 1.02, 12.933], [4.416, 2.101, 18.133], [2.398, 7.664, 21.502], [2.399, 0.663, 21.505], [3.275, 9.053, 16.313], [6.533, 2.406, 21.796], [0.112, 0.682, 19.068], [1.282, 9.413, 21.791], [7.807, 5.74, 15.733], [5.447, 0.627, 19.237], [10.412, 9.413, 23.266], [1.285, 2.412, 21.793], [2.723, 2.412, 23.322], [1.041, 2.476, 19.635], [0.835, 4.49, 17.326], [8.824, 4.826, 17.976], [0.734, 9.547, 15.106], [5.159, 9.408, 23.264], [9.121, 4.157, 22.894], [5.165, 2.408, 23.27], [5.167, 5.912, 23.269], [7.969, 9.409, 23.329], [2.399, 4.162, 21.507], [3.22, 4.359, 18.752], [2.485, 0.096, 15.304], [10.371, 4.158, 21.308], [2.575, 9.137, 18.201], [2.656, 5.747, 15.513], [5.542, 7.067, 11.575], [1.53, 6.592, 13.536], [2.761, 2.866, 13.704], [4.502, 1.41, 10.403], [9.665, 1.448, 15.559], [6.35, 2.414, 19.76], [6.229, 3.927, 17.36], [6.516, 0.507, 17.358], [0.609, 8.013, 17.389], [4.867, 7.799, 15.334], [6.358, 7.866, 16.994], [5.264, 2.778, 12.515], [10.051, 7.928, 10.832], [6.036, 0.669, 13.378], [2.685, 0.29, 13.289], [7.252, 4.393, 13.923], [2.3, 2.578, 17.497]]}, "run_times": ["melt and quench of 2 cells with the learned potential PET-MAD, 64 runs (162 atoms): 2,109 to 5,651 s each on 4 vCPUs (AMD EPYC, Intel Xeon).", "r²SCAN relaxation, 128 runs (162 atoms): 99 to 1,797 s each on 16 vCPUs (AMD EPYC, Intel Xeon).", "HSE06 single point, 4 runs (162 atoms): 420 to 709 s each on 16 vCPUs (AMD EPYC)."]}